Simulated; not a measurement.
{"material": "amorphous SiO₂/largely crystalline HfO₂ with an oxide layer of 50% Gd and 50% Sm", "family": "dipole layers between amorphous silica and largely crystalline hafnia", "design": {"dopant": "Sm", "codopant": "Gd", "share": 50}, "added_cations_1e14_per_cm2": {"Gd": 3.63, "Sm": 3.63}, "method": "Learned potentials made this structure. NEP89 quenched the two films, and PET-MAD relaxed them, and then, with every mass set to 25 u, melted the middle of the stack at 5000 K, held it at 3200 K for 4.5 ps, cooled it to 1400 K in 9 ps and then to 100 K, and relaxed it. r²SCAN in VASP at 420 eV (PAW, Γ point, dipole correction) then relaxed it for up to 12 steps, towards 0.12 eV/Å. Atoms tagged 0 stayed where the potentials put them, and those tagged 2 moved as one body. A threshold shift is the vacuum step of a blank, which is the same stack with a layer of HfO₂, less this stack's. The learned potential is poor for open 4f shells, so it melted Y in place of Gd, and only the DFT relaxation tells the two apart. There Gd is trivalent, with its 4f electrons held in the core, so their levels are left out of the gap. The learned potential is poor for open 4f shells, so it melted Y in place of Sm, and only the DFT relaxation tells the two apart. There Sm is trivalent, with its 4f electrons held in the core, so their levels are left out of the gap. Our DFT code has no PAW file of Eu, Gd or Yb with 4f in the core, so VASP calculated these cells. The undoped ones are our DFT code's.", "check_against_measurements": "This method missed its check: for six elements, differences between mean shifts were 0.32 V off, where 0.25 was allowed and predicting no change gives 0.44. That supports a large change's direction, and not its size. The other quantities are unchecked. Measured with Gd alone, in other stacks: about −0.35 V from a cap of unknown dose, though +0.11 V without the gate's silicon overlayer (Caraveo-Frescas et al., Applied Physics Letters, 2012). No measured shift was compared for Sm.", "limits": "There is no silicon channel, gate metal or fixed charge, and the layer was put at the interface by hand. The potentials have no explicit long-range electrostatics. PET-MAD's energies favour large dipoles more than r²SCAN's do, so it probably exaggerates differences between layers. The slab's free faces can set its gap. The melt's height is fixed by an assumed volume for each oxide, which the added thickness mostly repeats.", "note": "This is one small glass. Its step scatters from glass to glass by 0.6 to 1.2 V, depending on the layer, so only the mean of many is a prediction. A state's shares are of its weight inside VASP's PAW spheres, and another division would give other shares.", "caution": "Some of these results are doubtful; see the notes after them.", "zero_of_the_shifts": "The blank only adds HfO₂ to HfO₂, which should shift nothing, yet its vacuum step lies 0.26 ± 0.05 V from that of the stack with no layer, for an unknown cause. So the zero of these shifts is unsure by about that much, and those from the blank were mostly more negative than the measured ones.", "threshold_shift_of_all_cells_V": {"mean": -0.564, "standard_error": 0.083, "cells": 127, "mean_from_the_stack_with_no_layer": -0.296}, "r2SCAN": {"vacuum_step_hafnia_less_silica_eV": -0.429, "slab_gap_eV": 4.033, "highest_filled_state_shares": {"O": 0.93, "Si": 0.0, "Hf": 0.06, "Gd": 0.02, "Sm": 0.0}, "lowest_empty_state_shares": {"O": 0.14, "Si": 0.0, "Hf": 0.86, "Gd": 0.0, "Sm": 0.0}, "threshold_shift_V": -1.198, "largest_force_left_eV_per_angstrom": 0.131, "dopants": {"Gd": {"effective_coordination_number": 5.71, "oxygen_bond_angstrom": 2.322, "share_of_its_oxygens_on_Si": 0.41, "share_of_its_oxygens_on_Hf": 0.59}, "Sm": {"effective_coordination_number": 4.92, "oxygen_bond_angstrom": 2.308, "share_of_its_oxygens_on_Si": 0.72, "share_of_its_oxygens_on_Hf": 0.28}}, "Si_O_Si_bridges": 41, "oxygens_on_one_Si": 14, "O_O_bonds": 0}, "structure_from_the_learned_potentials": {"cell_angstrom": [10.5, 10.5, 29.0], "elements": "O O O Si O Si Si Si O O O O O O Si O Si Si O O O O O O Si O Si O O Si Si Si O Si O O O Si Si O O O O O O O O Si O O O Si O Si O O O O O O Si O Si O Si O Si O Si O Si O O O O O O O Hf O O O O O O Hf Hf Hf O Hf O Hf O O Hf O O O O O O O O O O Hf O O Hf O O O O Hf O Hf Hf O O O O Hf O Hf O O Hf O O O Hf Hf O O Hf Hf Hf Hf O Hf Hf O O Hf O O O Gd O O Gd O O O O O Gd O O Sm Gd Sm Sm Sm", "tags": "10100011111111100111100011000101010111110011101110101110000000100111000011211211212212221111122212121121122211221111222221211221111121222221222111111111111111111111", "positions_angstrom": [[5.183, 7.704, 11.452], [4.009, 0.845, 5.604], [1.802, 1.672, 13.867], [4.506, 9.771, 5.719], [3.148, 3.468, 6.072], [2.521, 4.906, 6.668], [2.589, 6.033, 9.24], [9.117, 2.985, 9.081], [4.058, 9.901, 11.703], [6.47, 3.826, 12.185], [3.664, 3.492, 13.239], [0.805, 9.914, 12.451], [1.436, 5.087, 9.902], [7.42, 9.756, 14.566], [6.453, 0.441, 13.934], [4.399, 2.02, 7.965], [7.486, 9.611, 5.911], [4.272, 2.527, 9.493], [1.47, 4.156, 14.587], [2.316, 7.925, 11.595], [6.513, 0.367, 12.229], [7.993, 0.663, 5.77], [10.472, 0.589, 6.154], [8.596, 8.468, 5.497], [5.372, 0.071, 11.056], [6.615, 5.752, 10.391], [9.773, 7.464, 6.052], [3.448, 8.718, 5.008], [9.188, 4.302, 8.182], [3.79, 8.351, 12.127], [3.411, 1.947, 6.667], [6.528, 4.151, 10.62], [0.634, 7.739, 5.163], [2.09, 3.259, 13.388], [2.069, 1.305, 7.325], [5.031, 0.066, 14.516], [0.122, 7.339, 13.104], [0.624, 0.496, 13.665], [1.384, 3.55, 10.409], [7.937, 3.266, 10.214], [2.666, 6.396, 5.96], [0.243, 10.16, 8.55], [0.022, 8.306, 10.458], [2.719, 2.821, 9.869], [1.231, 3.494, 12.013], [9.349, 5.873, 5.98], [5.903, 9.812, 9.698], [0.757, 8.318, 11.983], [1.863, 7.446, 8.84], [8.902, 1.745, 8.048], [4.865, 1.5, 10.553], [9.834, 4.478, 6.693], [3.88, 6.117, 10.184], [6.998, 6.002, 16.322], [10.491, 2.817, 9.928], [1.863, 9.152, 6.848], [10.144, 7.732, 7.629], [6.03, 9.548, 5.138], [9.42, 3.087, 5.888], [0.948, 4.583, 6.842], [9.185, 1.55, 6.448], [3.348, 5.159, 8.025], [5.364, 6.762, 10.141], [7.209, 9.273, 7.474], [2.166, 7.961, 5.734], [6.958, 2.003, 14.283], [0.464, 8.427, 8.894], [9.72, 1.276, 13.519], [1.078, 0.036, 7.21], [4.611, 9.432, 7.317], [5.838, 8.989, 8.272], [5.655, 7.423, 8.66], [8.743, 2.839, 18.67], [3.515, 2.78, 18.34], [1.681, 4.277, 23.939], [6.88, 4.36, 16.58], [5.833, 7.729, 20.226], [4.12, 0.768, 23.989], [9.889, 0.81, 18.578], [8.87, 5.803, 18.772], [1.716, 2.531, 21.983], [0.604, 0.806, 20.355], [1.68, 0.777, 23.936], [6.933, 7.772, 23.94], [5.836, 0.74, 20.305], [5.558, 4.272, 22.466], [0.309, 4.274, 22.464], [8.226, 6.02, 23.564], [8.369, 7.84, 20.066], [7.099, 2.325, 19.808], [3.189, 0.757, 16.709], [1.961, 9.541, 19.929], [0.553, 7.929, 20.273], [4.123, 4.27, 23.99], [5.557, 0.77, 22.467], [9.37, 0.773, 23.992], [3.963, 7.94, 16.543], [1.718, 9.522, 21.982], [8.36, 0.668, 19.916], [9.373, 4.272, 23.989], [3.312, 9.425, 18.415], [0.894, 2.461, 18.236], [9.689, 2.525, 22.174], [6.37, 6.532, 17.817], [0.204, 7.833, 16.601], [8.224, 9.52, 23.565], [9.694, 9.525, 22.176], [4.441, 2.52, 22.176], [7.214, 9.493, 19.726], [3.193, 4.173, 20.463], [6.968, 6.023, 21.98], [9.692, 6.023, 22.17], [8.742, 9.324, 18.109], [2.319, 5.859, 19.95], [5.96, 6.196, 15.077], [10.198, 4.304, 18.487], [8.223, 2.522, 23.567], [4.442, 9.519, 22.174], [6.969, 9.517, 21.983], [6.932, 4.274, 23.936], [1.682, 7.771, 23.933], [4.402, 0.726, 18.367], [1.718, 6.019, 21.977], [4.528, 7.772, 18.475], [10.114, 4.229, 16.515], [4.443, 6.02, 22.174], [0.306, 0.776, 22.466], [5.985, 2.197, 18.125], [3.159, 0.806, 19.994], [6.316, 4.294, 19.917], [9.998, 7.636, 18.571], [2.118, 2.568, 19.953], [9.374, 7.77, 23.986], [0.771, 9.759, 18.278], [0.309, 7.771, 22.461], [5.561, 7.77, 22.467], [2.973, 6.019, 23.562], [2.972, 2.522, 23.565], [4.122, 7.769, 23.99], [7.189, 6.219, 19.829], [2.974, 9.519, 23.564], [6.966, 2.521, 21.984], [6.929, 0.771, 23.936], [4.995, 4.108, 17.877], [3.825, 8.051, 13.681], [5.824, 9.552, 18.238], [3.938, 5.755, 18.52], [8.486, 2.859, 15.967], [9.336, 0.986, 16.65], [0.594, 4.166, 20.346], [2.132, 9.225, 16.457], [5.308, 3.756, 9.652], [4.216, 3.826, 16.091], [3.131, 7.706, 20.059], [0.674, 10.123, 15.039], [0.978, 5.959, 18.447], [9.189, 9.376, 15.851], [8.371, 6.752, 15.95], [8.823, 4.156, 14.108], [8.44, 2.714, 12.623], [2.3, 2.683, 16.35], [5.362, 8.433, 15.008], [5.437, 4.066, 14.237], [10.229, 5.751, 14.801]]}, "structure_after_r2SCAN": {"cell_angstrom": [10.5, 10.5, 29.0], "elements": "O O O Si O Si Si Si O O O O O O Si O Si Si O O O O O O Si O Si O O Si Si Si O Si O O O Si Si O O O O O O O O Si O O O Si O Si O O O O O O Si O Si O Si O Si O Si O Si O O O O O O O Hf O O O O O O Hf Hf Hf O Hf O Hf O O Hf O O O O O O O O O O Hf O O Hf O O O O Hf O Hf Hf O O O O Hf O Hf O O Hf O O O Hf Hf O O Hf Hf Hf Hf O Hf Hf O O Hf O O O Gd O O Gd O O O O O Gd O O Sm Gd Sm Sm Sm", "tags": "10100011111111100111100011000101010111110011101110101110000000100111000011211211212212221111122212121121122211221111222221211221111121222221222111111111111111111111", "positions_angstrom": [[5.172, 7.677, 11.522], [4.009, 0.845, 5.604], [2.124, 1.543, 13.669], [4.506, 9.771, 5.719], [3.148, 3.468, 6.072], [2.521, 4.906, 6.668], [2.596, 6.039, 9.237], [9.114, 2.982, 9.048], [4.094, 9.914, 11.689], [6.689, 3.739, 12.085], [3.9, 3.391, 12.853], [0.83, 9.999, 12.244], [1.447, 5.071, 9.888], [7.805, 9.517, 14.205], [6.791, 0.218, 13.71], [4.399, 2.02, 7.965], [7.486, 9.611, 5.911], [4.278, 2.521, 9.496], [1.881, 4.004, 14.475], [2.333, 7.954, 11.559], [6.682, 0.233, 12.027], [7.993, 0.663, 5.77], [10.472, 0.589, 6.154], [8.596, 8.468, 5.497], [5.411, 0.061, 11.016], [6.614, 5.752, 10.386], [9.773, 7.464, 6.052], [3.448, 8.718, 5.008], [9.188, 4.302, 8.182], [3.775, 8.393, 12.161], [3.411, 1.947, 6.667], [6.551, 4.137, 10.559], [0.634, 7.739, 5.163], [2.378, 3.152, 13.215], [2.069, 1.305, 7.325], [5.403, -0.162, 14.364], [0.147, 7.497, 13.119], [0.873, 0.442, 13.582], [1.402, 3.529, 10.38], [7.881, 3.234, 10.054], [2.666, 6.396, 5.96], [0.243, 10.16, 8.55], [0.019, 8.264, 10.425], [2.7, 2.769, 9.814], [1.29, 3.419, 11.986], [9.349, 5.873, 5.98], [5.889, 9.796, 9.664], [0.772, 8.372, 11.924], [1.872, 7.443, 8.813], [8.902, 1.745, 8.048], [4.903, 1.493, 10.53], [9.834, 4.478, 6.693], [3.877, 6.14, 10.187], [7.311, 5.601, 16.155], [10.452, 2.832, 9.967], [1.863, 9.152, 6.848], [10.144, 7.732, 7.629], [6.03, 9.548, 5.138], [9.42, 3.087, 5.888], [0.948, 4.583, 6.842], [9.185, 1.55, 6.448], [3.348, 5.159, 8.025], [5.366, 6.771, 10.162], [7.209, 9.273, 7.474], [2.166, 7.961, 5.734], [7.273, 1.767, 14.046], [0.473, 8.423, 8.876], [10.006, 1.298, 13.68], [1.078, 0.036, 7.21], [4.611, 9.432, 7.317], [5.838, 8.989, 8.272], [5.655, 7.423, 8.66], [9.059, 2.369, 18.401], [3.847, 2.227, 18.09], [2.01, 3.773, 23.599], [7.134, 3.962, 16.385], [6.158, 7.257, 19.938], [4.449, 0.264, 23.649], [10.215, 0.286, 18.298], [9.187, 5.274, 18.526], [2.045, 2.026, 21.642], [0.924, 0.297, 20.044], [2.009, 0.272, 23.596], [7.262, 7.267, 23.6], [6.155, 0.232, 19.971], [5.887, 3.767, 22.126], [0.638, 3.769, 22.124], [8.555, 5.516, 23.224], [8.682, 7.344, 19.721], [7.421, 1.823, 19.491], [3.567, 0.271, 16.424], [2.275, 9.038, 19.585], [0.845, 7.44, 19.929], [4.452, 3.766, 23.65], [5.886, 0.265, 22.127], [9.7, 0.268, 23.652], [4.379, 7.416, 16.283], [2.047, 9.017, 21.642], [8.664, 0.173, 19.6], [9.702, 3.768, 23.649], [3.656, 8.93, 18.108], [1.204, 1.961, 17.97], [10.018, 2.02, 21.834], [6.68, 6.119, 17.624], [0.582, 7.361, 16.262], [8.553, 9.015, 23.225], [10.023, 9.021, 21.836], [4.77, 2.015, 21.836], [7.542, 9.0, 19.393], [3.528, 3.675, 20.115], [7.297, 5.518, 21.64], [10.021, 5.518, 21.83], [9.095, 8.845, 17.822], [2.632, 5.361, 19.627], [6.35, 5.856, 14.858], [10.518, 3.799, 18.226], [8.552, 2.017, 23.226], [4.772, 9.014, 21.834], [7.298, 9.012, 21.643], [7.261, 3.77, 23.596], [2.011, 7.266, 23.593], [4.739, 0.221, 18.086], [2.048, 5.514, 21.637], [4.849, 7.286, 18.217], [10.466, 3.74, 16.267], [4.772, 5.515, 21.833], [0.636, 0.271, 22.126], [6.314, 1.709, 17.823], [3.468, 0.281, 19.694], [6.615, 3.794, 19.614], [10.287, 7.131, 18.253], [2.453, 2.048, 19.651], [9.703, 7.266, 23.646], [1.112, 9.293, 17.937], [0.639, 7.267, 22.121], [5.89, 7.265, 22.126], [3.303, 5.515, 23.222], [3.302, 2.017, 23.225], [4.452, 7.265, 23.65], [7.514, 5.73, 19.541], [3.303, 9.014, 23.224], [7.295, 2.016, 21.643], [7.259, 0.266, 23.596], [5.272, 3.602, 17.702], [3.738, 8.138, 13.739], [6.172, 9.066, 17.892], [4.251, 5.286, 18.244], [8.808, 2.414, 15.73], [9.591, 0.507, 16.422], [0.948, 3.676, 20.036], [2.551, 8.743, 16.051], [5.265, 3.785, 9.661], [4.441, 3.403, 15.931], [3.422, 7.214, 19.754], [1.057, 9.956, 14.847], [1.275, 5.469, 18.135], [9.565, 8.964, 15.5], [8.689, 6.404, 15.916], [9.016, 4.047, 13.952], [8.798, 2.67, 12.392], [2.582, 2.188, 16.104], [5.734, 8.118, 14.746], [5.718, 3.74, 14.12], [10.605, 5.521, 14.727]]}, "notes_on_the_results": {"known_limit": "Where our DFT code holds a lanthanide's 4f shell in the core, it uses pslibrary's PAW files with an added f projector. That projector was set by agreement with VASP, so a repeat in VASP isn't wholly independent. "}, "run_times": ["melt and quench of 2 cells with the learned potential PET-MAD, 64 runs (164 atoms): 3,923 to 6,856 s each on 4 vCPUs (AMD EPYC).", "r²SCAN relaxation in VASP, 127 runs (164 atoms): 1,276 to 7,498 s each on 16 vCPUs (AMD EPYC, Intel Xeon).", "HSE06 single point in VASP, 4 runs (164 atoms): 1,474 to 2,266 s each on 16 vCPUs (AMD EPYC)."]}